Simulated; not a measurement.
{"formula": "K2SnTeO6", "space_group": "R3", "property": "spin–orbit splittings at the band edges", "method": {"name": "r²SCAN with spin–orbit coupling", "program": "dft", "known_error": "In our tests on 11 semiconductors with no atom heavier than tellurium, r²SCAN's split-off energies were typically 5% under the measured ones (in Carrier and Wei, arXiv:cond-mat/0403409), while its gaps are usually too narrow, and its spin splittings have had only one test against measurement (Sakano et al., arXiv:1205.3005)."}, "notes": ["The bands, and so the gap, were made self-consistent with spin–orbit coupling, with no atom moved.", "Coordinates of k are in the reciprocal axes of the conventional cell.", "The remaining notes are on the crystal's structure and ground state.", "The gap in r²SCAN is typically 20 to 30% too narrow, by our tests."], "caution": "The crystal's structure or ground state is in some doubt; see the notes after the results.", "values": {"r²SCAN_gap_without_the_coupling_eV": 3.33, "r²SCAN_gap_with_the_coupling_eV": 3.33, "valence_top_at": "near k = (0.25, 0.21, 0.54)", "conduction_bottom_at": "Γ", "valence_spin_splitting_meV": 9, "conduction_spin_splitting_meV": 0, "conduction_spin_splitting_coefficient_α_eV_Å": "under 0.05"}, "structure": {"cell": {"a": 5.428, "c": 18.218}, "sites": [["K", "3a", 0, 0, 0], ["K", "3a", 0, 0, 0.2832], ["Sn", "3a", 0, 0, 0.4773], ["Te", "3a", 0, 0, 0.8046], ["O", "9b", 0.0699, 0.3572, 0.5355], ["O", "9b", 0.072, 0.7258, 0.4113]], "relaxed_in": "r²SCAN", "starting_structure": "a guess, made by putting other elements into another crystal's structure, and relaxing or resizing it with learned potentials"}, "ground_state": {"method": "r²SCAN", "program": "dft", "energy_above_hull_meV_per_atom": 6, "magnetic_order": "none"}, "notes_on_the_results": {"notes": ["Without the coupling, neither edge is a threefold level that lies clear of the other bands, so no split-off energy is given.", "Spins at the valence edge: the band's two branches lie 8.9 meV apart. The edge is a valley away from the k-points at which time reversal makes them meet, so it has no linear coefficient.", "Spins at the conduction edge: the band's two branches lie within 1 meV of each other. Near Γ they have no splitting that is linear in k, or one with a coefficient under 0.05 eV Å.", "The remaining notes are on the crystal's structure and ground state.", "The crystal lies 6 meV per atom above another structure of this formula, one from our own calculations in space group P-31c."]}, "run_times": {"this_property": ["r²SCAN+SOC single point with band energies (10 atoms, 81 k-points, with a search for the band edges over many further k-points): 18 s on 16 vCPUs (AMD EPYC)."]}}